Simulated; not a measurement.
{"formula": "Bi7Ta3O18", "space_group": "P1", "property": "dielectric response", "method": {"name": "r²SCAN perturbation theory, at 0 K", "program": "dft", "known_error": "In our tests of r²SCAN on salts of Pb or Bi, without spin–orbit coupling, the static permittivity was typically 17% from the measured one and up to 68% (12 crystals), and no electronic permittivity under 10 was compared with a measurement."}, "notes": ["r²SCAN can greatly overstate the polar distortion of a salt of Pb or Bi, and the frequencies and the static permittivity may then be well off.", "The indices and the reflectance, at normal incidence, hold well below the gap and above the vibrations, and the polarisability is by Clausius and Mossotti's relation. A single permittivity is a mean over directions, and the single index and the reflectance follow from the mean electronic permittivity. The principal indices are listed lowest first, and the birefringence is their spread.", "Tensors have x along a and y in the plane of a and b, and a Born tensor is that of the atom at its site's listed position, with a row for each direction of the field. An element's sites are numbered in the structure's order.", "The listed frequencies are harmonic, at Γ and transverse, with each degenerate set given once. Stability away from Γ wasn't calculated.", "The static permittivity is for a cell that keeps its shape, so it leaves out any part from a piezoelectric strain.", "The remaining notes are on the crystal's structure and ground state.", "With spin–orbit coupling a gap in r²SCAN is usually too narrow, so it needn't be nearer the real one than the gap without."], "caution": "Some of these results are doubtful; see the notes after them.", "structure": {"cell": {"a": 6.655, "b": 7.613, "c": 16.687, "alpha": 103.15, "beta": 94.23, "gamma": 90.06}, "sites": [["Bi", "1a", 0, 0, 0], ["Bi", "1a", 0.0025, 0.4811, 0.9764], ["Bi", "1a", 0.132, 0.0336, 0.5845], ["Bi", "1a", 0.1297, 0.5413, 0.6197], ["Bi", "1a", 0.2998, 0.9045, 0.7992], ["Bi", "1a", 0.3573, 0.3889, 0.7959], ["Bi", "1a", 0.4681, 0.7556, 0.016], ["Bi", "1a", 0.4751, 0.2534, 0.0173], ["Bi", "1a", 0.6162, 0.8046, 0.616], ["Bi", "1a", 0.6292, 0.2927, 0.5884], ["Bi", "1a", 0.669, 0.0984, 0.2009], ["Bi", "1a", 0.7206, 0.5939, 0.1897], ["Bi", "1a", 0.9013, 0.7033, 0.4116], ["Bi", "1a", 0.9587, 0.2159, 0.4048], ["Ta", "1a", 0.1915, 0.8427, 0.188], ["Ta", "1a", 0.1952, 0.341, 0.1902], ["Ta", "1a", 0.418, 0.4611, 0.4167], ["Ta", "1a", 0.4237, 0.9566, 0.4119], ["Ta", "1a", 0.828, 0.6462, 0.7936], ["Ta", "1a", 0.8334, 0.1417, 0.7908], ["O", "1a", 0.1228, 0.579, 0.7598], ["O", "1a", 0.1276, 0.1781, 0.7781], ["O", "1a", 0.1179, 0.505, 0.434], ["O", "1a", 0.1239, 0.9272, 0.4443], ["O", "1a", 0.1348, 0.5978, 0.2007], ["O", "1a", 0.1625, 0.3143, 0.0606], ["O", "1a", 0.1655, 0.739, 0.0616], ["O", "1a", 0.2421, 0.0777, 0.1605], ["O", "1a", 0.2882, 0.8222, 0.6656], ["O", "1a", 0.303, 0.9275, 0.2993], ["O", "1a", 0.3086, 0.9812, 0.9652], ["O", "1a", 0.3179, 0.3677, 0.2978], ["O", "1a", 0.316, 0.4717, 0.9347], ["O", "1a", 0.333, 0.3243, 0.6473], ["O", "1a", 0.3575, 0.2192, 0.4375], ["O", "1a", 0.4568, 0.9779, 0.5372], ["O", "1a", 0.4601, 0.563, 0.5369], ["O", "1a", 0.4711, 0.6983, 0.3952], ["O", "1a", 0.4912, 0.3664, 0.156], ["O", "1a", 0.4913, 0.7872, 0.1577], ["O", "1a", 0.5472, 0.1005, 0.8026], ["O", "1a", 0.553, 0.7032, 0.8035], ["O", "1a", 0.6449, 0.0378, 0.0725], ["O", "1a", 0.6947, 0.0068, 0.4012], ["O", "1a", 0.6992, 0.4034, 0.4058], ["O", "1a", 0.7378, 0.5294, 0.0644], ["O", "1a", 0.7766, 0.5397, 0.6687], ["O", "1a", 0.7744, 0.1382, 0.6723], ["O", "1a", 0.798, 0.41, 0.8208], ["O", "1a", 0.8812, 0.7813, 0.5385], ["O", "1a", 0.8872, 0.8817, 0.764], ["O", "1a", 0.9038, 0.1604, 0.912], ["O", "1a", 0.9113, 0.8939, 0.197], ["O", "1a", 0.9153, 0.2987, 0.2016], ["O", "1a", 0.9311, 0.7474, 0.9066], ["O", "1a", 0.9693, 0.2572, 0.533]], "relaxed_in": "r²SCAN", "starting_structure": "a measured one from the Crystallography Open Database"}, "values": {"static_permittivity": 74.6, "electronic_permittivity": 5.67, "ionic_permittivity": 68.9, "refractive_index": 2.38, "principal_refractive_indices": [2.312, 2.41, 2.421], "birefringence": 0.109, "reflectance_below_the_gap": 0.167, "electronic_polarisability_Å3_per_formula_unit": 59.7, "static_permittivity_tensor": [[93.4, 2.0, 19.0], [2.0, 87.6, 2.9], [19.0, 2.9, 42.6]], "electronic_permittivity_tensor": [[5.76, 0, 0.2], [0, 5.81, 0.02], [0.2, 0.02, 5.45]], "born_charges_e": [{"site": "Bi1", "mean": 4.46, "tensor": [[4.51, -0.03, 0.28], [-0.2, 4.8, 0.05], [0.55, 0.14, 4.08]]}, {"site": "Bi2", "mean": 4.79, "tensor": [[5.03, 0.08, -0.07], [0.16, 5.0, -0.04], [-0.28, -0.04, 4.33]]}, {"site": "Bi3", "mean": 4.56, "tensor": [[4.7, -0.29, 0.61], [-0.2, 5.02, -0.12], [0.33, 0.01, 3.96]]}, {"site": "Bi4", "mean": 4.42, "tensor": [[4.45, 0.34, 0.2], [0.24, 4.8, 0.35], [-0.11, 0.25, 4.02]]}, {"site": "Bi5", "mean": 4.8, "tensor": [[4.99, -0.35, 0.24], [-0.17, 4.94, 0.29], [0.17, 0.25, 4.49]]}, {"site": "Bi6", "mean": 4.73, "tensor": [[4.2, 0.07, 0.04], [0.01, 4.83, -0.16], [0.24, -0.21, 5.17]]}, {"site": "Bi7", "mean": 4.18, "tensor": [[3.84, 0.08, 0.93], [0.12, 5.15, 0.19], [0.79, 0.26, 3.54]]}, {"site": "Bi8", "mean": 4.16, "tensor": [[4.02, -0.06, 0.84], [-0.1, 4.98, -0.02], [0.74, -0.13, 3.49]]}, {"site": "Bi9", "mean": 4.72, "tensor": [[5.39, -0.18, 0.17], [0.15, 4.9, -0.14], [-0.1, -0.05, 3.87]]}, {"site": "Bi10", "mean": 4.7, "tensor": [[5.52, 0.19, 0.44], [-0.14, 4.86, 0.01], [0.32, -0.05, 3.7]]}, {"site": "Bi11", "mean": 4.45, "tensor": [[4.9, 0.01, 0.64], [0.02, 4.8, 0.01], [0.43, 0.04, 3.65]]}, {"site": "Bi12", "mean": 4.17, "tensor": [[4.38, 0.03, 0.63], [0.02, 4.95, 0.03], [0.66, -0.01, 3.19]]}, {"site": "Bi13", "mean": 4.1, "tensor": [[4.23, -0.09, 0.33], [-0.08, 4.9, 0.33], [0.38, 0.33, 3.17]]}, {"site": "Bi14", "mean": 4.61, "tensor": [[5.27, 0.29, 0.41], [0.19, 4.98, -0.28], [0.18, -0.19, 3.58]]}, {"site": "Ta1", "mean": 7.72, "tensor": [[7.26, 0.34, -0.23], [0.55, 8.05, -0.48], [0.43, 0.33, 7.84]]}, {"site": "Ta2", "mean": 7.52, "tensor": [[7.22, -0.31, -0.24], [-0.53, 7.91, 0.55], [0.53, -0.28, 7.44]]}, {"site": "Ta3", "mean": 8.19, "tensor": [[8.07, 0.31, 0.25], [0.5, 8.02, -0.3], [0.51, 0.43, 8.46]]}, {"site": "Ta4", "mean": 7.67, "tensor": [[7.1, -0.19, -0.06], [-0.32, 8.11, 0.37], [0.41, -0.35, 7.78]]}, {"site": "Ta5", "mean": 7.48, "tensor": [[7.36, -0.23, 0.24], [0.07, 7.98, -0.18], [0.06, -0.01, 7.1]]}, {"site": "Ta6", "mean": 7.92, "tensor": [[8.2, 0.06, 0.49], [-0.22, 7.93, 0.21], [0.29, -0.1, 7.63]]}, {"site": "O1", "mean": -3.01, "tensor": [[-3.67, 0.67, 0.2], [0.95, -2.77, 0.15], [0.17, 0.23, -2.58]]}, {"site": "O2", "mean": -3.13, "tensor": [[-4.7, -0.57, -0.05], [-0.88, -3.17, -0.06], [0.05, -0.12, -1.5]]}, {"site": "O3", "mean": -3.1, "tensor": [[-4.38, 0.52, -0.19], [0.71, -3.25, 0.06], [0.27, -0.12, -1.67]]}, {"site": "O4", "mean": -2.95, "tensor": [[-3.57, -0.77, -0.13], [-0.84, -2.76, -0.31], [0.26, -0.13, -2.51]]}, {"site": "O5", "mean": -3.26, "tensor": [[-2.12, -0.02, 0.18], [0.03, -6.29, 0.06], [-0.04, 0.06, -1.37]]}, {"site": "O6", "mean": -2.88, "tensor": [[-2.62, 0.25, -0.15], [0.41, -2.59, 0.44], [-0.47, 0.45, -3.43]]}, {"site": "O7", "mean": -2.88, "tensor": [[-2.51, -0.26, -0.01], [-0.4, -2.54, -0.49], [-0.3, -0.54, -3.6]]}, {"site": "O8", "mean": -3.37, "tensor": [[-2.15, 0.01, 0.03], [-0.04, -5.97, -0.01], [-0.06, -0.03, -1.98]]}, {"site": "O9", "mean": -2.93, "tensor": [[-2.72, -0.31, -0.24], [-0.33, -2.86, -0.07], [0.37, 0.08, -3.21]]}, {"site": "O10", "mean": -3.32, "tensor": [[-1.74, -0.02, -1.45], [0.01, -1.41, 0.01], [-1.92, -0.07, -6.81]]}, {"site": "O11", "mean": -2.8, "tensor": [[-3.1, -0.04, 0.14], [0.07, -3.08, 0.01], [-0.46, 0.01, -2.22]]}, {"site": "O12", "mean": -3.29, "tensor": [[-1.8, 0.06, -1.28], [0.03, -1.4, -0.17], [-1.79, -0.01, -6.68]]}, {"site": "O13", "mean": -2.96, "tensor": [[-2.85, -0.14, 0.18], [-0.16, -2.45, -0.21], [0.54, -0.14, -3.58]]}, {"site": "O14", "mean": -2.88, "tensor": [[-3.23, 0.33, 0.45], [0.44, -2.61, -0.08], [0.02, -0.22, -2.8]]}, {"site": "O15", "mean": -3.49, "tensor": [[-2.62, 0, -0.24], [0.07, -5.9, -0.03], [-0.16, -0.05, -1.95]]}, {"site": "O16", "mean": -3.02, "tensor": [[-2.83, 0.37, -0.26], [0.3, -2.72, 0.68], [-0.22, 0.46, -3.5]]}, {"site": "O17", "mean": -3.08, "tensor": [[-2.24, -0.39, -0.53], [-0.4, -2.79, -0.76], [-0.25, -0.61, -4.22]]}, {"site": "O18", "mean": -3.26, "tensor": [[-1.9, -0.01, 0.1], [-0.07, -6.3, 0.11], [-0.04, 0.13, -1.57]]}, {"site": "O19", "mean": -2.91, "tensor": [[-3.62, -0.66, -0.29], [-0.68, -2.69, -0.32], [0.24, -0.04, -2.43]]}, {"site": "O20", "mean": -2.93, "tensor": [[-3.67, 0.66, -0.41], [0.7, -2.71, 0.22], [0.22, 0.01, -2.4]]}, {"site": "O21", "mean": -3.14, "tensor": [[-5.17, -0.69, 0.31], [-0.92, -2.95, -0.05], [0, -0.18, -1.29]]}, {"site": "O22", "mean": -3.06, "tensor": [[-5.11, 1.0, 0.31], [1.13, -2.82, 0.05], [0, 0.17, -1.25]]}, {"site": "O23", "mean": -2.71, "tensor": [[-2.27, 0.08, -0.7], [0.02, -2.87, 0.08], [-0.14, 0.05, -2.97]]}, {"site": "O24", "mean": -2.99, "tensor": [[-4.85, -0.94, 0.34], [-1.13, -2.75, 0.04], [-0.17, -0.02, -1.38]]}, {"site": "O25", "mean": -3.11, "tensor": [[-5.13, 0.8, 0.36], [0.98, -2.78, -0.03], [-0.16, 0.02, -1.42]]}, {"site": "O26", "mean": -2.61, "tensor": [[-2.8, 0, 0.68], [0, -1.97, -0.05], [0.55, -0.03, -3.07]]}, {"site": "O27", "mean": -3.06, "tensor": [[-2.7, -0.35, -0.63], [-0.26, -2.88, -0.91], [-0.45, -0.48, -3.61]]}, {"site": "O28", "mean": -3.08, "tensor": [[-2.1, 0.44, -0.86], [0.42, -2.91, 1.1], [-0.55, 0.76, -4.23]]}, {"site": "O29", "mean": -3.29, "tensor": [[-1.86, 0.09, -0.3], [0.03, -6.06, 0.03], [-0.24, 0.03, -1.95]]}, {"site": "O30", "mean": -2.61, "tensor": [[-2.85, -0.4, 0.79], [-0.53, -1.91, -0.18], [0.46, -0.1, -3.08]]}, {"site": "O31", "mean": -3.38, "tensor": [[-2.36, 0.05, -0.27], [0.02, -5.94, -0.11], [-0.14, -0.01, -1.84]]}, {"site": "O32", "mean": -3.05, "tensor": [[-1.55, 0.3, -1.04], [0.2, -3.21, 0.86], [-0.65, 0.56, -4.39]]}, {"site": "O33", "mean": -3.01, "tensor": [[-4.93, 0.77, 0.31], [0.9, -2.93, -0.07], [-0.36, -0.01, -1.17]]}, {"site": "O34", "mean": -2.99, "tensor": [[-4.88, -0.83, 0.3], [-0.95, -2.87, 0.08], [-0.38, 0.01, -1.23]]}, {"site": "O35", "mean": -3.04, "tensor": [[-1.49, -0.39, -1.28], [-0.27, -3.11, -0.92], [-0.84, -0.74, -4.51]]}, {"site": "O36", "mean": -2.8, "tensor": [[-2.56, 0.31, -0.53], [0.34, -2.71, 0.22], [0.08, 0, -3.12]]}], "infrared_active_frequencies_cm-1": [22, 28, 33, 36, 38, 40, 43, 48, 50, 53, 54, 58, 61, 62, 63, 65, 66, 67, 68, 70, 72, 74, 76, 78, 80, 83, 86, 88, 92, 93, 96, 97, 102, 104, 106, 111, 111, 113, 116, 120, 121, 122, 125, 125, 126, 127, 131, 134, 139, 144, 146, 147, 151, 153, 155, 158, 161, 163, 165, 167, 176, 180, 182, 187, 190, 194, 195, 197, 202, 208, 210, 213, 218, 219, 224, 225, 228, 233, 237, 239, 241, 242, 246, 247, 251, 253, 253, 259, 264, 268, 269, 277, 278, 284, 286, 289, 293, 296, 309, 310, 318, 322, 323, 325, 329, 331, 336, 341, 342, 347, 351, 356, 361, 363, 370, 374, 375, 383, 386, 390, 394, 404, 411, 413, 416, 425, 428, 435, 446, 455, 459, 463, 469, 472, 474, 482, 486, 488, 492, 498, 520, 531, 541, 543, 550, 558, 564, 568, 570, 588, 596, 598, 606, 615, 639, 644, 652, 668, 677, 733, 756, 855, 861, 873, 910], "permittivity_that_each_adds": [0.33, 0.35, 2.94, 1.13, 0.36, 0.31, 0.42, 0.7, 0.64, 0.2, 0.41, 0.34, 2.65, 0.59, 0.28, 1.53, 0.48, 0.54, 0.6, 0.24, 0.05, 2.27, 0.66, 0.46, 0.86, 2.88, 0.47, 1.51, 3.61, 1.22, 1.24, 0.33, 1.12, 1.53, 1.98, 0.55, 0.92, 0.05, 0.27, 0.1, 0.51, 0.56, 0.64, 0.44, 0.92, 1.08, 0.39, 0.64, 4.91, 2.38, 1.0, 1.92, 0.86, 0.4, 0.13, 1.83, 0.72, 0.25, 0.09, 0.27, 0.95, 0.22, 0.34, 0.3, 0.4, 0.6, 0.08, 0.24, 0.15, 0.47, 0.43, 0.25, 0.79, 0.08, 0.04, 0.33, 0.18, 0.33, 0.38, 0.4, 0.26, 0.02, 0.03, 0.17, 0.1, 0.06, 0.14, 0.11, 0.06, 0.09, 0.05, 0.07, 0.12, 0.16, 0.03, 0.02, 0.21, 0.04, 0.04, 0.39, 0.02, 0.11, 0.02, 0.11, 0.01, 0.12, 0.02, 0.01, 0.01, 0.0, 0.02, 0.01, 0.05, 0.02, 0.06, 0.0, 0.0, 0.0, 0.01, 0.02, 0.03, 0.08, 0.02, 0.01, 0.04, 0.08, 0.04, 0.05, 0.03, 0.1, 0.03, 0.03, 0.09, 0.08, 0.04, 0.14, 0.04, 0.16, 0.02, 0.1, 0.04, 0.01, 0.01, 0.05, 0.08, 0.14, 0.0, 0.05, 0.09, 0.13, 0.0, 0.0, 0.03, 0.02, 0.0, 0.02, 0.02, 0.04, 0.06, 0.0, 0.01, 0.01, 0.03, 0.0, 0.0], "other_optical_frequencies_cm-1": [], "highest_polar_longitudinal_frequency_cm-1": 910}, "ground_state": {"method": "r²SCAN", "program": "dft", "energy_above_hull_meV_per_atom": 3, "magnetic_order": "none"}, "notes_on_the_results": {"notes": ["The k-mesh may be coarse for the vibrations. It wasn't refined further, since a small error in their forces would change the static permittivity by under 4%.", "Of the 68.9 that the ions add to the mean permittivity, 4.91 comes from the vibration at 139 cm⁻¹ (kinetic energy 48% O, 39% Bi and 13% Ta). The lowest vibration that adds 0.1 or more is at 22 cm⁻¹ (59% Bi, 24% Ta and 17% O), and adds 0.33. The polar vibrations' mean frequency, weighted by what each adds and taken over inverse squares, is 76 cm⁻¹.", "The lowest optical vibration's kinetic energy is 59% Bi, 24% Ta and 17% O, and the highest one's 100% O.", "The remaining notes are on the crystal's structure and ground state.", "The ground state's band edges weren't searched for again with spin–orbit coupling, so its gap with that may be too wide.", "Without spin–orbit coupling, a wide gap in r²SCAN of an oxide of Bi is typically within about 10% of the measured edge of absorption."]}, "run_times": {"this_property": ["r²SCAN DFPT Γ-point phonons, permittivity and Born charges with their ground state (56 atoms, 12 k-points, further k-points of its own for the field's response): 12 min on 16 vCPUs (AMD EPYC)."]}}